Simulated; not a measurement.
{"series": "Ions by the loss of X from AuX, in the gas", "what_changes": "the ligand X", "about": "These values are gathered from the members' own records, and the series may have further members that aren't given here. A pair of members is compared in the methods that have both. The methods disagree on it if two put it in opposite orders, each by more than any stated margin, and it's otherwise too close to tell if one is within that margin. Signs are counted likewise. A percentage is null where the mean size is within the margin. Agreement between methods doesn't show that they're right.", "quantities": [{"quantity": "the threshold at 0 K of dissociative attachment, with the electron on what is lost, in eV", "methods_and_checks": ["A threshold is the least energy that an electron has to bring for the parts at rest, with no barrier or resonance calculated, and a negative one means that the step gives out energy. Single points in PySCF, in a triple-zeta basis with diffuse functions (quadruple zeta for CCSD(T)), on ωB97X-D3(BJ) structures, with a shared spin–orbit shift and, unless the value is vertical, zero-point energy. A member may never have been made. Each ion has the lowest form that any start reached. Other isomers weren't searched for, and may lie lower. Thresholds of attachment aren't checked against measurements."], "members": [{"member": "e⁻ + AuH → Au + H⁻ (X = H)", "ωB97M-V": 2.19, "PBE0-D3(BJ)": 2.36, "r²SCAN-D4": 2.55, "B2GP-PLYP-D3(BJ)": 2.44, "CCSD(T)": 2.38}, {"member": "e⁻ + AuMe → Au + CH3⁻ (X = Me)", "ωB97M-V": 2.46, "PBE0-D3(BJ)": 2.64, "r²SCAN-D4": 2.84, "B2GP-PLYP-D3(BJ)": 2.68, "CCSD(T)": 2.62}, {"member": "e⁻ + AuF → Au + F⁻ (X = F)", "ωB97M-V": -0.27, "PBE0-D3(BJ)": -0.33, "r²SCAN-D4": -0.13, "B2GP-PLYP-D3(BJ)": -0.45, "CCSD(T)": -0.35}, {"member": "e⁻ + AuCl → Au + Cl⁻ (X = Cl)", "ωB97M-V": -0.62, "PBE0-D3(BJ)": -0.61, "r²SCAN-D4": -0.52, "B2GP-PLYP-D3(BJ)": -0.67, "CCSD(T)": -0.64}, {"member": "e⁻ + AuBr → Au + Br⁻ (X = Br)", "ωB97M-V": -0.68, "PBE0-D3(BJ)": -0.66, "r²SCAN-D4": -0.58, "B2GP-PLYP-D3(BJ)": -0.68, "CCSD(T)": -0.69}, {"member": "e⁻ + AuI → Au + I⁻ (X = I)", "ωB97M-V": -0.68, "PBE0-D3(BJ)": -0.63, "r²SCAN-D4": -0.56, "B2GP-PLYP-D3(BJ)": -0.6, "CCSD(T)": -0.63}, {"member": "e⁻ + Au(OH) → Au + OH⁻ (X = OH, hydroxo)", "ωB97M-V": 0.61, "PBE0-D3(BJ)": 0.67, "r²SCAN-D4": 0.87, "B2GP-PLYP-D3(BJ)": 0.57, "CCSD(T)": 0.6}], "agreement": {"margin": 0.05, "all methods": {"on_each_member's_sign": {"agree": 7, "disagree": 0}, "on_each_pair's_order": {"agree": 18, "disagree": 1, "too_close_to_tell": 2}}, "PBE0-D3(BJ) against ωB97M-V": {"on_each_member's_sign": {"agree": 7, "disagree": 0}, "on_each_pair's_order": {"agree": 18, "disagree": 0, "too_close_to_tell": 3}, "mean_difference": 0.0614, "mean_absolute_difference_as_percent_of_the_mean_size": 7.3, "mean_absolute_difference_in_changes_between_members_as_percent_of_their_mean_size": 6.6}, "r²SCAN-D4 against ωB97M-V": {"on_each_member's_sign": {"agree": 7, "disagree": 0}, "on_each_pair's_order": {"agree": 19, "disagree": 0, "too_close_to_tell": 2}, "mean_difference": 0.209, "mean_absolute_difference_as_percent_of_the_mean_size": 19.4, "mean_absolute_difference_in_changes_between_members_as_percent_of_their_mean_size": 9.2}, "B2GP-PLYP-D3(BJ) against ωB97M-V": {"on_each_member's_sign": {"agree": 7, "disagree": 0}, "on_each_pair's_order": {"agree": 18, "disagree": 1, "too_close_to_tell": 2}, "mean_difference": 0.04, "mean_absolute_difference_as_percent_of_the_mean_size": 10.9, "mean_absolute_difference_in_changes_between_members_as_percent_of_their_mean_size": 11.9}, "CCSD(T) against ωB97M-V": {"on_each_member's_sign": {"agree": 7, "disagree": 0}, "on_each_pair's_order": {"agree": 18, "disagree": 0, "too_close_to_tell": 3}, "mean_difference": 0.04, "mean_absolute_difference_as_percent_of_the_mean_size": 6.9, "mean_absolute_difference_in_changes_between_members_as_percent_of_their_mean_size": 7.5}}}, {"quantity": "the threshold at 0 K of dissociative ionisation, in eV", "methods_and_checks": ["A threshold is the least energy that an electron has to bring for the parts at rest, with no barrier or resonance calculated, and a negative one means that the step gives out energy. Single points in PySCF, in a triple-zeta basis with diffuse functions (quadruple zeta for CCSD(T)), on ωB97X-D3(BJ) structures, with a shared spin–orbit shift and, unless the value is vertical, zero-point energy. A member may never have been made. Each ion has the lowest form that any start reached. Other isomers weren't searched for, and may lie lower. The check that follows covers only the members that are marked as within it. On 16 measured thresholds of dissociative ionisation (of halomethanes, three hydrides and three carbonyls), ωB97M-V is off by a mean of 0.25 eV (2.1%), which passes the limit of 3% that was set beforehand, as do its trends."], "members": [{"member": "e⁻ + AuH → Au⁺ + H + 2 e⁻ (X = H)", "note": "ωB97M-V is 0.40 eV from CCSD(T) for this value, so the main value is unsure.", "ωB97M-V": 11.86, "PBE0-D3(BJ)": 12.22, "r²SCAN-D4": 12.82, "B2GP-PLYP-D3(BJ)": 12.18, "CCSD(T)": 12.26}, {"member": "e⁻ + AuMe → Au⁺ + CH3 + 2 e⁻ (X = Me)", "note": "ωB97M-V is 0.41 eV from CCSD(T) for this value, so the main value is unsure.", "ωB97M-V": 11.41, "PBE0-D3(BJ)": 11.85, "r²SCAN-D4": 12.3, "B2GP-PLYP-D3(BJ)": 11.87, "CCSD(T)": 11.83}, {"member": "e⁻ + AuF → Au⁺ + F + 2 e⁻ (X = F)", "ωB97M-V": 11.98, "PBE0-D3(BJ)": 12.17, "r²SCAN-D4": 12.75, "B2GP-PLYP-D3(BJ)": 12.14, "CCSD(T)": 12.15}, {"member": "e⁻ + AuCl → Au⁺ + Cl + 2 e⁻ (X = Cl)", "ωB97M-V": 11.87, "PBE0-D3(BJ)": 12.19, "r²SCAN-D4": 12.65, "B2GP-PLYP-D3(BJ)": 12.07, "CCSD(T)": 12.04}, {"member": "e⁻ + AuBr → Au⁺ + Br + 2 e⁻ (X = Br)", "ωB97M-V": 11.45, "PBE0-D3(BJ)": 11.88, "r²SCAN-D4": 12.34, "B2GP-PLYP-D3(BJ)": 11.79, "CCSD(T)": 11.73}, {"member": "e⁻ + AuI → Au⁺ + I + 2 e⁻ (X = I)", "note": "The spin–orbit shift, which is only rough for a transition metal's ions, is 0.21 eV for this value.", "ωB97M-V": 11.15, "PBE0-D3(BJ)": 11.62, "r²SCAN-D4": 12.04, "B2GP-PLYP-D3(BJ)": 11.55, "CCSD(T)": 11.47}, {"member": "e⁻ + Au(OH) → Au⁺ + OH + 2 e⁻ (X = OH, hydroxo)", "ωB97M-V": 11.22, "PBE0-D3(BJ)": 11.52, "r²SCAN-D4": 12.08, "B2GP-PLYP-D3(BJ)": 11.54, "CCSD(T)": 11.53}], "agreement": {"margin": 0.05, "all methods": {"on_each_member's_sign": {"agree": 7, "disagree": 0}, "on_each_pair's_order": {"agree": 16, "disagree": 2, "too_close_to_tell": 3}}, "PBE0-D3(BJ) against ωB97M-V": {"on_each_member's_sign": {"agree": 7, "disagree": 0}, "on_each_pair's_order": {"agree": 16, "disagree": 1, "too_close_to_tell": 4}, "mean_difference": 0.359, "mean_absolute_difference_as_percent_of_the_mean_size": 3.1, "mean_absolute_difference_in_changes_between_members_as_percent_of_their_mean_size": 29.0}, "r²SCAN-D4 against ωB97M-V": {"on_each_member's_sign": {"agree": 7, "disagree": 0}, "on_each_pair's_order": {"agree": 17, "disagree": 1, "too_close_to_tell": 3}, "mean_difference": 0.863, "mean_absolute_difference_as_percent_of_the_mean_size": 7.5, "mean_absolute_difference_in_changes_between_members_as_percent_of_their_mean_size": 19.3}, "B2GP-PLYP-D3(BJ) against ωB97M-V": {"on_each_member's_sign": {"agree": 7, "disagree": 0}, "on_each_pair's_order": {"agree": 17, "disagree": 0, "too_close_to_tell": 4}, "mean_difference": 0.314, "mean_absolute_difference_as_percent_of_the_mean_size": 2.7, "mean_absolute_difference_in_changes_between_members_as_percent_of_their_mean_size": 31.1}, "CCSD(T) against ωB97M-V": {"on_each_member's_sign": {"agree": 7, "disagree": 0}, "on_each_pair's_order": {"agree": 18, "disagree": 1, "too_close_to_tell": 2}, "mean_difference": 0.296, "mean_absolute_difference_as_percent_of_the_mean_size": 2.6, "mean_absolute_difference_in_changes_between_members_as_percent_of_their_mean_size": 29.5}}}, {"quantity": "the threshold at 0 K of dissociative attachment, with the electron on what remains, in eV", "methods_and_checks": ["A threshold is the least energy that an electron has to bring for the parts at rest, with no barrier or resonance calculated, and a negative one means that the step gives out energy. Single points in PySCF, in a triple-zeta basis with diffuse functions (quadruple zeta for CCSD(T)), on ωB97X-D3(BJ) structures, with a shared spin–orbit shift and, unless the value is vertical, zero-point energy. A member may never have been made. Each ion has the lowest form that any start reached. Other isomers weren't searched for, and may lie lower. Thresholds of attachment aren't checked against measurements."], "members": [{"member": "e⁻ + AuH → Au⁻ + H (X = H)", "ωB97M-V": 1.08, "PBE0-D3(BJ)": 0.89, "r²SCAN-D4": 0.96, "B2GP-PLYP-D3(BJ)": 0.81, "CCSD(T)": 0.82}, {"member": "e⁻ + AuMe → Au⁻ + CH3 (X = Me)", "ωB97M-V": 0.64, "PBE0-D3(BJ)": 0.51, "r²SCAN-D4": 0.44, "B2GP-PLYP-D3(BJ)": 0.49, "CCSD(T)": 0.39}, {"member": "e⁻ + AuF → Au⁻ + F (X = F)", "note": "ωB97M-V is 0.49 eV from CCSD(T) for this value, so the main value is unsure.", "ωB97M-V": 1.2, "PBE0-D3(BJ)": 0.84, "r²SCAN-D4": 0.89, "B2GP-PLYP-D3(BJ)": 0.77, "CCSD(T)": 0.71}, {"member": "e⁻ + AuCl → Au⁻ + Cl (X = Cl)", "note": "ωB97M-V is 0.49 eV from CCSD(T) for this value, so the main value is unsure.", "ωB97M-V": 1.09, "PBE0-D3(BJ)": 0.85, "r²SCAN-D4": 0.78, "B2GP-PLYP-D3(BJ)": 0.7, "CCSD(T)": 0.6}, {"member": "e⁻ + AuBr → Au⁻ + Br (X = Br)", "note": "ωB97M-V is 0.39 eV from CCSD(T) for this value, so the main value is unsure. The spin–orbit shift, which is only rough for a transition metal's ions, is 0.13 eV for this value.", "ωB97M-V": 0.68, "PBE0-D3(BJ)": 0.55, "r²SCAN-D4": 0.48, "B2GP-PLYP-D3(BJ)": 0.41, "CCSD(T)": 0.29}, {"member": "e⁻ + AuI → Au⁻ + I (X = I)", "note": "The spin–orbit shift, which is only rough for a transition metal's ions, is 0.26 eV for this value.", "ωB97M-V": 0.37, "PBE0-D3(BJ)": 0.28, "r²SCAN-D4": 0.18, "B2GP-PLYP-D3(BJ)": 0.18, "CCSD(T)": 0.03}, {"member": "e⁻ + Au(OH) → Au⁻ + OH (X = OH, hydroxo)", "note": "ωB97M-V is 0.35 eV from CCSD(T) for this value, so the main value is unsure.", "ωB97M-V": 0.45, "PBE0-D3(BJ)": 0.19, "r²SCAN-D4": 0.22, "B2GP-PLYP-D3(BJ)": 0.17, "CCSD(T)": 0.09}], "agreement": {"margin": 0.05, "all methods": {"on_each_member's_sign": {"agree": 6, "disagree": 0, "too_close_to_tell": 1}, "on_each_pair's_order": {"agree": 16, "disagree": 2, "too_close_to_tell": 3}}, "PBE0-D3(BJ) against ωB97M-V": {"on_each_member's_sign": {"agree": 7, "disagree": 0}, "on_each_pair's_order": {"agree": 16, "disagree": 1, "too_close_to_tell": 4}, "mean_difference": -0.2, "mean_absolute_difference_as_percent_of_the_mean_size": 25.4, "mean_absolute_difference_in_changes_between_members_as_percent_of_their_mean_size": 28.0}, "r²SCAN-D4 against ωB97M-V": {"on_each_member's_sign": {"agree": 7, "disagree": 0}, "on_each_pair's_order": {"agree": 17, "disagree": 1, "too_close_to_tell": 3}, "mean_difference": -0.223, "mean_absolute_difference_as_percent_of_the_mean_size": 28.3, "mean_absolute_difference_in_changes_between_members_as_percent_of_their_mean_size": 20.0}, "B2GP-PLYP-D3(BJ) against ωB97M-V": {"on_each_member's_sign": {"agree": 7, "disagree": 0}, "on_each_pair's_order": {"agree": 17, "disagree": 0, "too_close_to_tell": 4}, "mean_difference": -0.283, "mean_absolute_difference_as_percent_of_the_mean_size": 35.9, "mean_absolute_difference_in_changes_between_members_as_percent_of_their_mean_size": 29.7}, "CCSD(T) against ωB97M-V": {"on_each_member's_sign": {"agree": 6, "disagree": 0, "too_close_to_tell": 1}, "on_each_pair's_order": {"agree": 18, "disagree": 1, "too_close_to_tell": 2}, "mean_difference": -0.369, "mean_absolute_difference_as_percent_of_the_mean_size": 46.8, "mean_absolute_difference_in_changes_between_members_as_percent_of_their_mean_size": 29.2}}}]}